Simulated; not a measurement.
{"formula": "WCrMn", "space_group": "Imma", "property": "altermagnetism and spin splitting", "method": {"name": "r²SCAN", "program": "dft", "known_error": "Its classing of a given order agreed with a second analysis for all 137 antiferromagnets in our tests, so it is as sure as the calculated order and structure."}, "notes": ["In the calculated order, spins are opposed in all of the Cr–Mn pairs at 2.39 Å and in none of the Mn–Mn pairs at 2.43 Å. The real crystal's pattern can be another.", "The values leave out spin–orbit coupling.", "The remaining notes are on the crystal's structure and ground state.", "r²SCAN puts the magnetic metals Cr, Fe and Co too low in energy beside many of their compounds, so one that has been made can seem unstable, most of all where that element is among its competing phases.", "A non-collinear magnetic order, of which none was calculated, may be lower.", "r²SCAN can give a metal moments that are too large, or that the real one lacks, and can choose the wrong order."], "caution": "The crystal's structure or ground state is in some doubt; see the notes after the results.", "values": {"is_altermagnet": false, "largest_spin_moment_within_a_sphere_μB": 2.05, "best_other_order_less_best_altermagnet_meV_per_magnetic_atom": -68}, "structure": {"cell": {"a": 4.706, "b": 4.866, "c": 6.743}, "sites": [["W", "4e", 0, 0.25, 0.6252], ["Cr", "4c", 0.25, 0.25, 0.25], ["Mn", "4a", 0, 0, 0]], "relaxed_in": "r²SCAN", "starting_structure": "a calculated one from the Alexandria database"}, "ground_state": {"method": "r²SCAN", "program": "dft", "energy_above_hull_meV_per_atom": 201, "magnetic_order": "antiferromagnetic"}, "notes_on_the_results": {"notes": ["It isn't an altermagnet, since a translation takes one spin's atoms to the other's, which makes the two spins' bands the same at every k-point. Of the orders that were searched, the best altermagnet lies 68 meV per magnetic atom higher. That compares the best order of each sort on the structure and k-points of the search's rougher runs, and so leaves out what each gains by relaxing.", "The remaining notes are on the crystal's structure and ground state.", "In its magnetic order, a distortion strains the crystal by up to 0.8%, which is averaged out in the structure that is given."]}}